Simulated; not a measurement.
{"formula": "Ga3O3(AsO4)", "space_group": "R3m", "property": "orbital make-up of the electronic states", "method": {"name": "r²SCAN, with Löwdin's projections of the states", "program": "our DFT code", "known_error": "In our tests on 61 crystals, our DFT code and VASP agreed within 0.05 eV on a centre and 1 point on a share nine times in ten, but another choice of orbitals often changes a share by 10 to 60% of itself, and typically moves a centre by 0.1 eV, or by 0.3 for an early metal's d and 0.7 for a metal's p."}, "notes": ["Our DFT code projects the states on free atoms' orbitals, made orthogonal by Löwdin's method, and our own script averages over energy, so counts and shares are approximate.", "A shell's centre is the mean energy of the middle 80% of its filled states, over all its element's atoms, and its marks are the means around their 10% and 90% points. Its count includes its share of the bonds, so a formally empty shell has one too.", "What a shell has below the lowest energy that is counted, as in the 2s bands of N, O and F, is left out, so its count can be short.", "Energies are from the valence-band top, and states are counted down to −12 eV, or −17 for Ga 4s and As 4s. A shell may have gaps between its marks, so its centre is a mean and needn't be a level. Weight in a distant band can pull a mark far out, and the centre too.", "The shares of the highest filled and the lowest empty state are means over any states that are degenerate with them. Those within 0.3 eV can differ, since a flatter band nearby can outweigh that state.", "The rest of the states lies in shells that aren't named, such as most elements' outer s, or in no orbital, as between the atoms.", "The remaining notes are on the crystal's structure and ground state.", "The gap in r²SCAN is typically 20 to 30% too narrow, by our tests."], "values": {"filled_shells": {"Ga 4s": {"electrons_per_atom": 0.5, "centre_eV": -5.5, "lower_mark_eV": -7.8, "upper_mark_eV": -2.8}, "Ga 4p": {"electrons_per_atom": 0.7, "centre_eV": -3.33, "lower_mark_eV": -6.1, "upper_mark_eV": -1.5}, "As 4s": {"electrons_per_atom": 0.5, "centre_eV": -8.77, "lower_mark_eV": -10.9, "upper_mark_eV": -5.7}, "As 4p": {"electrons_per_atom": 1.2, "centre_eV": -4.92, "lower_mark_eV": -6.4, "upper_mark_eV": -2.4}, "O 2p": {"electrons_per_atom": 4.9, "centre_eV": -2.29, "lower_mark_eV": -5.9, "upper_mark_eV": -0.3}}, "shares_within_0.3_eV_of_the_valence_band_top_percent": {"O 2p": 98, "Ga 4p": 1, "the rest": 2}, "shares_within_0.3_eV_of_the_conduction_band_bottom_percent": {"Ga 4s": 49, "As 4s": 12, "O 2p": 8, "Ga 4p": 3, "the rest": 28}, "shares_of_the_highest_filled_state_percent": {"O 2p": 98, "Ga 4p": 1, "the rest": 1}, "shares_of_the_lowest_empty_state_percent": {"Ga 4s": 53, "As 4s": 13, "O 2p": 5, "the rest": 29}}, "structure": {"cell": {"a": 8.02, "c": 6.842}, "sites": [["Ga", "9b", 0.1281, 0.8719, 0], ["As", "3a", 0, 0, 0.5887], ["O", "3a", 0, 0, 0.8407], ["O", "9b", 0.2064, 0.7936, 0.7751], ["O", "9b", 0.2168, 0.7832, 0.2048]], "relaxed_in": "r²SCAN", "starting_structure": "a calculated one, made by putting other elements into a structure from the Materials Project or the Crystallography Open Database and relaxing it with the learned potential PET-OMat"}, "ground_state": {"method": "r²SCAN", "program": "our DFT code", "energy_above_hull_meV_per_atom": 16, "magnetic_order": "none"}, "run_times": {"this_property": ["Our DFT code, r²SCAN single point with density of states (11 atoms, 5×5×5 k-mesh, 12×12×12 k-mesh for the density of states): 14 s on 16 vCPUs (AMD EPYC)."]}}